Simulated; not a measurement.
{"property": "capture of carriers at a defect's level", "host": "wurtzite GaN", "formula": "GaN", "space_group": "P6_3mc", "defect": "Si on a site of Ga next to an interstitial H", "symbol": "Si_Ga–H_i", "level": "(+1/0)", "series": ["Capture at the levels of Si_Ga–H_i in wurtzite GaN", "Capture at the (+1/0) level of Si_Ga in wurtzite GaN, alone and with a neighbouring defect", "Capture at the (+1/0) level of H_i in wurtzite GaN, alone and with a neighbouring defect"], "method": "Every value is calculated by DFT, and not measured, in our plane-wave PAW DFT code. Each is under its method's name: the screened hybrid HSE06; DD-r²SCAN, which is r²SCAN with a share of 1/ε∞ = 0.184 of unscreened exact exchange; the middle-range hybrid HISS; or plain r²SCAN, whose gap is too narrow. The cell has 156 sites, on r²SCAN's lattice, with one mean-value k-point and smooth cutoffs centred on 480 eV (HSE06 and HISS) and 510 eV (DD-r²SCAN and r²SCAN). Each charge's start came from a search of many sites, shapes and spins in r²SCAN and HSE06, on an earlier build. HSE06 relaxed those starts. To find two states that a downhill path joins, one charge's structure is then given the other charge and relaxed. Each method relaxed both states at those spins, and followed each along the line through the minima, with closed shells kept unpolarised. Lower electronic states were searched for at both minima's structures, and not at the other points. The points take a looser SCF tolerance than the default, which moved a test's energy by under 0.2 meV. Where the carrier leaves its orbital on the defect, the difference of the two curves is extended as a straight line. Levels have Kumagai and Oba's correction (Phys. Rev. B 89, 195205), and count from that method's own band edges. The ions beyond the cell are added, as a second vibration that a point charge displaces, to the relaxation energies, Huang–Rhys factors, light, barriers and cross-sections. Cross-sections follow Alkauskas, Yan and Van de Walle (Phys. Rev. B 90, 075202), on each method's anharmonic curves. All take HSE06's electron–phonon coupling with the bands within 26 meV of the edge, uncorrected for the cell's charge, and a point charge's Sommerfeld factor at HSE06's harmonic mean mass. That analysis is by our own code. There is no spin–orbit coupling, dispersion term, vibrational entropy or narrowing of the gap by vibrations.", "lab_check": {"result": "This kind missed most of the marks that were set before it was compared with measurements. Only its levels passed. The figures are HSE06's, mostly for Si, Ge and GaN, and no gate oxide or silicon nitride was checked.", "levels": "Passed in HSE06 and DD-r²SCAN, and missed in the other two. 55 of 57 were found, and missed by 0.13 eV on average (10% of the gap), and by up to 0.67. DD-r²SCAN's missed by 0.13, HISS's by 0.18 and r²SCAN's by 0.28. Differences within a host missed by 0.14 eV, which is 90% of their mean size, though those over 0.2 eV had the right sign in 93% of pairs. The only three in oxides (Ga₂O₃ and ZnO) were all about 0.4 eV too shallow (34 to 71% of their depth). HSE06's gaps of GaN and AlN are 8% too narrow, and the other hybrids' 5 to 16% too wide. Oxides' gaps may be further off.", "relaxation_energies": "Missed. 20 were too large by 0.17 eV on average (53% of the measured mean), as an offset and not a factor, and the other hybrids' were larger still. In GaN about 0.07 eV of that comes from how the measured ones are defined. Changes within a host were good to 28%, and those over 0.1 eV had the right sign in 96% of pairs. Ten phonon energies were 37% too low, largely as they leave out the ions beyond the cell.", "light": "Missed. All 16 energies were too low, by 0.45 eV on average (17%; DD-r²SCAN's missed by 12% and HISS's by 11%) and by up to 1.3 in ZnO, though changes over 0.2 eV within a host all had the right sign. Ten widths in GaN were within 11% on average, but their order was unreliable.", "cross_sections": "Missed badly. 30 of 44 got a value. The 16 that release under three times their relaxation energy were off by a median factor of 10, and by up to 10⁵. The other 14 were off by a median factor of about 6,000, and by up to 10¹⁰ or more, nearly all too low, as were all 7 at attractive centres.", "barriers": "Missed. The cross-sections' own had a value for only 11, which missed by 0.02 eV on average, or as much as their size. Of the 16 classical barriers on the curves, 8 were under 0.1 eV, and the rest were 0.12 to 2.3 eV. So a high barrier or a small cross-section here doesn't show that the real capture is slow."}, "known_error": "A random sample, of 69 levels of 25 defects, was repeated in HSE06 in a cell about twice as large, at one k-point. In gaps over 2 eV the levels moved by 0.3% of the gap on average, the relaxation energies by 1.5% of their mean and the barriers by 5% of theirs. In narrower gaps those were 1.3%, 7% and 27%, the last mostly in a few cases. Cross-sections typically moved under twofold, but at worst by over 10⁵ (in Ge). By the later, fuller set of those repeats, about one in nine distances between the minima, and one in seven Huang–Rhys factors, moved by 10% or more. Searching 26 crossings in all coordinates changed their barriers by about 20% of their mean, and lowered 5 by over 0.1 eV. In a small cell, VASP's HSE06 repeated 172 sums of the two relaxation energies to 0.3% of their mean in the wider gaps, and to 0.5% in the narrower. In one more it ended in another electronic state, and was 55% higher. A barrier that rests on an extended curve is rough. Searching 61 defects again, with three times the random moves, found a lower state at 7 of their 183 stable charges (4%).", "definitions": "Q is the mass-weighted distance along the straight line from the higher charge's minimum (x = 0) to the lower's (x = 1). A charge's relaxation energy is its energy at the other's structure above its own minimum. Its phonon energy is from the cell's curvature along Q about that minimum, and its Huang–Rhys factor counts the phonons in its relaxation. A barrier on the curves is the least classical energy at which the two states meet, with the carrier at its band's edge. Tunnelling or a crossing off the line can make a real activation energy far lower, and a repulsive centre's field adds to it. Marcus's is (released − λ)²/4λ, for the mean relaxation energy λ, where the two are within twofold. A capture is inverted if it releases more than the final charge's relaxation energy. Light's energies are vertical ones, between the level and that band's edge. They're given where they lie in the gap and both charges keep the carrier on the defect, and don't show that it glows. A width is at half height, for a Gaussian. It takes one vibration along the line for all those in the cell, and so is narrower than they would give wherever soft and stiff ones both take part. A cross-section is for direct capture by many phonons alone, into one final structure, and is the coefficient over √(3kT/m), with the density-of-states mass. It leaves out capture through excited or hydrogen-like states, other vibrations, Auger capture and light, so a real one can be far larger. The carrier is taken to be in its band, though many oxides trap holes by themselves. A host's atom between the sites, with an empty site beside it, has sometimes just swung aside by about 1 Å, with its bonds whole. A small v is a vacancy.", "notes_with_values_in_HSE06_unless_they_name_another_method": ["Some of these results are doubtful; see the notes after them."], "band_gap_eV": {"HSE06": 3.21, "DD-r²SCAN": 3.69, "HISS": 4.06, "r²SCAN": 2.36}, "level_above_valence_band_eV": {"HSE06": 1.31, "DD-r²SCAN": 1.55, "HISS": 1.67, "r²SCAN": 0.79}, "distance_between_the_minima_u½Å": {"HSE06": 1.87, "DD-r²SCAN": 1.92, "HISS": 1.94, "r²SCAN": 1.84}, "longest_move_of_an_atom_Å": {"HSE06": 0.27, "DD-r²SCAN": 0.28, "HISS": 0.3, "r²SCAN": 0.24}, "part_of_each_relaxation_energy_from_ions_beyond_the_cell_eV": 0.14, "states": [{"charge": 1, "net_spin_μB": 1, "structure_in_HSE06": "One H lies between the sites, with 1 Si at 2.03 Å, 2 Ga at 2.03 Å and 6 N at 2.07 to 2.43 Å. One Si lies on a 4-fold site of Ga, with 4 N at 1.79 to 1.80 Å and 1 H at 2.03 Å. Those two atoms are 2.03 Å apart.", "relaxation_energy_eV": {"HSE06": 1.09, "DD-r²SCAN": 1.13, "HISS": 1.28, "r²SCAN": 0.92}, "phonon_energy_meV": {"HSE06": 48, "DD-r²SCAN": 48, "HISS": 51, "r²SCAN": 45}, "Huang_Rhys_factor": {"HSE06": 21.0, "DD-r²SCAN": 22.0, "HISS": 24.0, "r²SCAN": 19.0}}, {"charge": 0, "net_spin_μB": 0, "structure_in_HSE06": "One H lies between the sites, with 1 Si at 1.59 Å, 2 Ga at 1.94 Å and 3 N at 2.15 to 2.23 Å. One Si lies on a 4-fold site of Ga, with 1 H at 1.59 Å and 4 N at 1.82 to 1.93 Å. Those two atoms are 1.59 Å apart.", "relaxation_energy_eV": {"HSE06": 1.28, "DD-r²SCAN": 1.35, "HISS": 1.47, "r²SCAN": 1.15}, "phonon_energy_meV": {"HSE06": 63, "DD-r²SCAN": 64, "HISS": 67, "r²SCAN": 61}, "Huang_Rhys_factor": {"HSE06": 20.0, "DD-r²SCAN": 21.0, "HISS": 21.0, "r²SCAN": 18.0}}], "electron_capture": {"reaction": "Si_Ga–H_i(+1) + e⁻ → Si_Ga–H_i(0)", "centre": "attractive", "energy_released_eV": {"HSE06": 1.9, "DD-r²SCAN": 2.14, "HISS": 2.39, "r²SCAN": 1.57}, "barrier_on_the_curves_eV": {"r²SCAN": 0.05}, "Marcus's_barrier_eV": {"HSE06": 0.11, "DD-r²SCAN": 0.16, "HISS": 0.19, "r²SCAN": 0.07}, "emitted_light_eV": {"HSE06": 0.63, "DD-r²SCAN": 0.79, "HISS": 0.92, "r²SCAN": 0.42}, "its_width_at_0_K_eV": {"DD-r²SCAN": 0.59, "HISS": 0.61}, "absorbed_light_that_frees_the_carrier_eV": {"HSE06": 2.99, "DD-r²SCAN": 3.28, "HISS": 3.67}, "direct_multiphonon_cross_section_at_300_K_cm²": {"HSE06": 5.4e-14, "DD-r²SCAN": 1.6e-14, "HISS": 6.3e-15, "r²SCAN": 1.8e-13}, "its_range_among_the_hybrids_in_decades": 0.9, "in_HSE06": {"coupling_eV_per_u½Å": 0.14, "coupling_taken_at": "Si_Ga–H_i(0)", "Sommerfeld_factor_at_300_K": 7.4, "coefficient_at_300_K_cm³_per_s": 1.4e-06, "cross_section_cm²": {"150 K": 7.1e-14, "450 K": 5.5e-14}, "its_activation_energy_near_300_K_eV": 0.0}}, "hole_capture": {"reaction": "Si_Ga–H_i(0) + h⁺ → Si_Ga–H_i(+1)", "centre": "neutral", "energy_released_eV": {"HSE06": 1.31, "DD-r²SCAN": 1.55, "HISS": 1.67, "r²SCAN": 0.79}, "barrier_rests_on_an_extended_curve_in": "HSE06 and DD-r²SCAN", "barrier_on_the_curves_eV": {"HSE06": 0.02, "DD-r²SCAN": 0.06, "HISS": 0.05, "r²SCAN": 0.01}, "Marcus's_barrier_eV": {"HSE06": 0.0, "DD-r²SCAN": 0.02, "HISS": 0.02, "r²SCAN": 0.01}, "emitted_light_eV": {"HSE06": 0.22, "DD-r²SCAN": 0.41, "HISS": 0.39}, "absorbed_light_that_frees_the_carrier_eV": {"HSE06": 2.59, "DD-r²SCAN": 2.9, "HISS": 3.14, "r²SCAN": 1.95}, "direct_multiphonon_cross_section_at_300_K_cm²": {"HSE06": 3.5e-15, "DD-r²SCAN": 1.5e-15, "HISS": 2e-15, "r²SCAN": 4.4e-15}, "its_range_among_the_hybrids_in_decades": 0.4, "in_HSE06": {"coupling_eV_per_u½Å": 0.023, "coupling_taken_at": "Si_Ga–H_i(+1)", "Sommerfeld_factor_at_300_K": 1.0, "coefficient_at_300_K_cm³_per_s": 3.5e-08, "cross_section_cm²": {"150 K": 4.9e-15, "450 K": 2.9e-15}, "its_activation_energy_near_300_K_eV": -0.01}}, "agreement_between_methods": {"the_level_lies": {"in the gap's lower half": "HSE06, DD-r²SCAN, HISS and r²SCAN"}, "the_lower_barrier_on_the_curves_is": {"the hole's": "HSE06, DD-r²SCAN and HISS", "neither, within 0.05 eV or both too high": "r²SCAN"}, "the_electron's_capture_is": {"inverted": "HSE06, DD-r²SCAN, HISS and r²SCAN"}, "the_hole's_capture_is": {"inverted": "HSE06, DD-r²SCAN and HISS", "not inverted": "r²SCAN"}, "range_of_λ_among_the_hybrids_as_percent_of_its_mean": 15}, "atoms_in_HSE06": {"orbital_that_takes_the_carrier": "By Löwdin's projections at x = 0.5 and one k-point, which can make like atoms differ, it has 40% on H1 (mostly s), 7% on N1 (mostly p), 7% on N2 (mostly p) and 6% on N4 (mostly p), and 3% on the half of the atoms that is furthest from the defect.", "bonds_and_near_distances_that_change_most_Å_from_+1_to_0": ["H1–Si1 2.027 → 1.591", "N3–Si1 1.792 → 1.935", "N4–Ga9 1.997 → 1.939", "N1–Ga6 1.998 → 1.951", "Ga8–N1 2.006 → 1.959", "Ga7–N2 1.998 → 1.951"], "columns": "atom | place at x = 0, in Å from the defect's middle | move to x = 1, in Å | moments at x = 0 and 1, in μB | Bader charges likewise", "nearest_atoms": ["H1 | 0.00 -0.91 0.45 | 0.00 0.13 -0.24 | 0.34 0.00 | -0.12 -0.72", "Si1 | 0.00 0.91 -0.45 | 0.00 -0.21 0.07 | 0.05 0.00 | 3.10 3.08", "N1 | -1.48 0.10 -1.06 | -0.08 0.01 -0.06 | 0.05 0.00 | -1.91 -1.89", "N2 | 1.48 0.10 -1.06 | 0.08 0.01 -0.06 | 0.05 0.00 | -1.91 -1.89", "N3 | 0.00 2.60 -1.04 | 0.00 -0.07 0.03 | 0.00 0.00 | -1.92 -1.83", "N4 | 0.00 0.95 1.35 | 0.00 0.05 0.07 | 0.07 0.00 | -1.89 -1.87", "Ga1 | -1.56 -1.83 -0.45 | 0.04 0.05 0.01 | 0.05 0.00 | 1.68 1.70", "Ga2 | 1.57 -1.83 -0.45 | -0.04 0.04 0.01 | 0.05 0.00 | 1.68 1.70", "N5 | 1.60 -1.83 1.51 | 0.01 0.00 0.01 | 0.06 0.00 | -1.66 -1.67", "N6 | -1.60 -1.83 1.51 | -0.01 0.00 0.01 | 0.06 0.00 | -1.66 -1.67", "N7 | 0.00 -2.77 -1.11 | 0.00 -0.02 -0.02 | 0.04 0.00 | -1.67 -1.68", "Ga3 | 1.61 0.01 2.13 | -0.02 0.00 0.00 | 0.01 0.00 | 1.69 1.68", "Ga4 | -1.61 0.01 2.13 | 0.02 0.00 0.00 | 0.01 0.00 | 1.69 1.68", "Ga5 | 0.00 -2.76 2.15 | 0.00 0.02 -0.01 | 0.01 0.00 | 1.69 1.69", "Ga6 | -3.18 0.95 -0.45 | -0.01 0.00 -0.01 | 0.01 0.00 | 1.69 1.69", "Ga7 | 3.18 0.95 -0.45 | 0.01 0.00 -0.01 | 0.01 0.00 | 1.69 1.69", "Ga8 | -1.58 0.02 -3.07 | -0.01 0.01 -0.01 | 0.00 0.00 | 1.69 1.70", "Ga9 | 0.00 2.79 2.12 | 0.00 0.01 0.01 | 0.02 0.00 | 1.69 1.69"]}, "curves_in_HSE06": {"columns": "x | Q in u½Å | the cell's energy in eV above its own minimum, of Si_Ga–H_i(+1) | of Si_Ga–H_i(0). Brackets mark a point that the curve leaves out, as one charge's electrons are changing their state there or before it, and a dash one that wasn't obtained.", "points": ["-1.56 | -2.92 | 2.610 | (5.304)", "-1.16 | -2.18 | 1.411 | (3.992)", "-0.78 | -1.46 | 0.612 | 2.906", "-0.39 | -0.73 | 0.147 | 1.950", "0.00 | 0.00 | 0.000 | 1.132", "0.25 | 0.47 | 0.059 | 0.691", "0.50 | 0.94 | 0.234 | 0.335", "0.75 | 1.40 | 0.527 | 0.092", "1.00 | 1.87 | 0.947 | 0.000", "1.32 | 2.46 | (1.659) | 0.189", "1.55 | 2.90 | – | 0.640", "1.78 | 3.33 | – | 1.444", "2.00 | 3.74 | – | 2.649"]}, "host_crystal": {"primitive_cell_Å": ["3.1839 0.0000 0.0000", "-1.5920 2.7574 0.0000", "0.0000 0.0000 5.1846"], "supercell_matrix": [[3, -1, 1], [-2, -3, 2], [1, -2, -2]], "nearest_image_Å": 12.6, "means_over_directions_in_r²SCAN": {"optical_permittivity": 5.43, "static_permittivity": 9.95, "mean_longitudinal_optical_phonon_meV": 91}, "masses_of_one_band_and_valley_in_HSE06": {"electron": {"density_of_states": 0.2, "harmonic_mean": 0.2}, "hole": {"density_of_states": 1.4, "harmonic_mean": 0.51}}}, "notes_on_the_results": {"notes_with_values_in_HSE06_unless_they_name_another_method": ["Si_Ga–H_i(+1) is never the lowest charge (a negative U), by at least 1.02 eV: +2 and 0 are equal at 2.33 eV from the valence band's edge.", "In the search for starts this pair at +1 lay above its separated parts at every Fermi level, so there it isn't bound, and would last only while they can't move."]}, "run_times": ["HSE06 relaxation and search for lower electronic states in our DFT code, 3 runs (157 atoms): 21 to 26 s each on one H100.", "HSE06 in our DFT code: both charges' relaxations, the points of both curves, and the searches for lower electronic states (157 atoms): 168 s on one H100.", "HSE06 relaxation of the perfect supercell, and band edges in the primitive cell, in our DFT code (156 atoms): 19 s on one H200.", "HSE06 electron–phonon couplings with the band edges in our DFT code (157 atoms): 121 s on one H100.", "DD-r²SCAN in our DFT code: both charges' relaxations, the points of both curves, and the searches for lower electronic states (157 atoms): 179 s on one H100.", "DD-r²SCAN relaxation of the perfect supercell, and band edges in the primitive cell, in our DFT code (156 atoms): 17 s on one H200.", "HISS in our DFT code: both charges' relaxations, the points of both curves, and the searches for lower electronic states (157 atoms): 191 s on one H100.", "HISS relaxation of the perfect supercell, and band edges in the primitive cell, in our DFT code (156 atoms): 28 s on one H200.", "r²SCAN in our DFT code: both charges' relaxations, the points of both curves, and the searches for lower electronic states (157 atoms): 683 s on 32 vCPUs (AMD EPYC).", "r²SCAN relaxation of the perfect supercell, and band edges in the primitive cell, in our DFT code (156 atoms): 12 s on one H200."]}